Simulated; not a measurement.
{"formula": "Ti3GaC", "space_group": "Cmmm", "property": "plasma frequency and Fermi velocity", "method": {"name": "r²SCAN", "program": "The DFT code and BoltzTraP2 26.3.1", "known_error": "In our tests on 28 metals, its plasma frequencies missed the measured ones by 13% in the median and were mostly too high, most of all in the magnets Fe and FeSn, at 1.7 and 2.6 times the measured."}, "notes": ["BoltzTraP2 interpolated the bands from 1505 irreducible k-points. The sums over the Fermi surface are at 300 K, without spin–orbit coupling. The plasma frequency is Drude's, unscreened. All electrons are taken to have one mean free path λ, which isn't calculated. Correlations that make electrons heavier are left out.", "These are the figures of the magnetic order that is given, and can change much with that order.", "The remaining notes are on the crystal's structure and ground state.", "r²SCAN can give a metal moments that are too large, or that the real one lacks, and can choose the wrong order."], "caution": "The crystal's structure or ground state is in some doubt; see the notes after the results.", "values": {"plasma_frequency_eV": 2.06, "rms_fermi_velocity_1e5_m_per_s": 2.09, "resistivity_times_mean_free_path_1e-16_ohm_m2": 26.1, "lowest_plasma_frequency_eV": 1.88, "highest_plasma_frequency_eV": 2.33, "resistivity_times_mean_free_path_along_best_axis_1e-16_ohm_m2": 21.5, "resistivity_times_mean_free_path_along_worst_axis_1e-16_ohm_m2": 29.2}, "structure": {"cell": {"a": 5.76, "b": 12.153, "c": 4.104}, "sites": [["Ti", "4e", 0.25, 0.25, 0], ["Ti", "4g", 0.25, 0, 0], ["Ti", "4j", 0, 0.1265, 0.5], ["Ga", "4j", 0, 0.3671, 0.5], ["C", "4i", 0, 0.1254, 0]], "relaxed_in": "r²SCAN", "starting_structure": "a calculated one from the Alexandria database"}, "ground_state": {"method": "r²SCAN", "program": "dft", "energy_above_hull_meV_per_atom": 83, "magnetic_order": "antiferromagnetic"}, "notes_on_the_results": {"notes": ["The plasma frequency is 2.33 eV along b, 1.94 along c and 1.88 along a, with a root mean square of 2.06. On their own k-mesh, these sums have 0.53 states per eV and atom at the Fermi level.", "The resistivity times λ is 21.5 × 10⁻¹⁶ Ω m² along b, 29.0 along a and 29.2 along c, with a harmonic mean of 26.1.", "The remaining notes are on the crystal's structure and ground state.", "The crystal lies 83 meV per atom above another structure of this formula, one from OQMD in space group Cmcm."]}, "run_times": {"this_property": ["r²SCAN single point with band energies, 9 runs (20 atoms, 288 k-points, spin-polarised): from 51 s (bands at 76 k-points) to 2.2 min (bands at 320 k-points) on 16 vCPUs (AMD EPYC), summing to 16 min.", "BoltzTraP2, band interpolation and Boltzmann transport, 4 runs (20 atoms): from 6 s (16 bands, 76 irreducible k-points) to 14 s (18 bands, 1,505 irreducible k-points) on 4 vCPUs (AMD EPYC), summing to 33 s.", "Together these used 4.2 vCPU-hours."]}}